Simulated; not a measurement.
{"formula": "Ca5(BO3)3F", "space_group": "Cm", "property": "piezoelectric response", "method": {"name": "r²SCAN, from the Berry phases and stresses of strained cells, the Born charges and the vibrations at Γ, at 0 K", "program": "dft", "known_error": "In our tests of r²SCAN on three crystals like wurtzite, d₃₃ was 2 to 20% from the measured one, and a soft crystal's coefficients, or those whose electrons' and atoms' parts largely cancel, can be much further off."}, "notes": ["The coefficients are the independent ones of one domain, in Voigt's notation, with x along a and y in the plane of a and b. e is for a held strain, and d for a free crystal.", "The remaining notes are on the crystal's structure and ground state.", "The gap in r²SCAN is typically 20 to 30% too narrow, by our tests."], "values": {"largest_longitudinal_e_C_per_m2": 0.69, "largest_longitudinal_d_pC_per_N": 6.2, "largest_shear_d_pC_per_N": 10.9, "size_of_hydrostatic_d_pC_per_N": 3.3, "largest_longitudinal_g_mV_m_per_N": 62.5, "largest_thickness_coupling_k2_percent": 3.2, "largest_shear_thickness_coupling_k2_percent": 3.8, "largest_clamped_film_e31f_C_per_m2": 0.43, "largest_harvesting_figure_GPa": 2.3, "e_C_per_m2": {"e11": 0.3, "e12": 0.3, "e13": 0.03, "e15": 0.33, "e24": 0.2, "e26": 0.34, "e31": 0.38, "e32": 0.37, "e33": 0.09, "e35": 0.1}, "d_pC_per_N": {"d11": 1.8, "d12": 1.8, "d13": -1.6, "d15": 8.6, "d24": 9.5, "d26": 5.4, "d31": 2.2, "d32": 1.9, "d33": -1.3, "d35": 2.6}, "elastic_constants_GPa": {"C11": 161, "C12": 66.5, "C13": 76.5, "C22": 163, "C23": 56.1, "C33": 148, "C44": 17.4, "C55": 39.0, "C66": 52.7, "C15": 3.0, "C25": -1.7, "C35": 4.2, "C46": 5.7}}, "structure": {"cell": {"a": 8.122, "b": 16.041, "c": 3.534, "beta": 100.77}, "sites": [["Ca", "2a", 0, 0, 0], ["Ca", "4b", 0.112, 0.3824, 0.2933], ["Ca", "4b", 0.235, 0.1783, 0.6357], ["B", "2a", 0.3542, 0, 0.6758], ["B", "4b", 0.4194, 0.304, 0.0495], ["O", "2a", 0.1822, 0, 0.5869], ["O", "4b", 0.0569, 0.1453, 0.06], ["O", "4b", 0.2639, 0.3272, 0.8476], ["O", "4b", 0.4321, 0.2282, 0.2368], ["O", "4b", 0.4413, 0.0742, 0.7212], ["F", "2a", 0.7952, 0, 0.3928]], "relaxed_in": "r²SCAN", "starting_structure": "a measured one from the Crystallography Open Database"}, "ground_state": {"method": "r²SCAN", "program": "dft", "energy_above_hull_meV_per_atom": 4, "magnetic_order": "none"}, "notes_on_the_results": {"notes": ["The longitudinal e is largest in size along (x, y, z) = (0.70, 0.55, 0.46), at +0.69 C/m². Of that, −0.02 comes from the electrons with the atoms held, and +0.71 from the atoms' shifts.", "A plate's most nearly longitudinal thickness vibration has a coupling k² of up to 3.2%, with the plate's normal along (x, y, z) = (0.80, 0.30, 0.52). Along it, the static permittivity with the cell held is 9.5, and the stiffness against stretching is 162 GPa. A shear thickness vibration's k² is up to 3.8%, with the normal along (x, y, z) = (−0.99, 0.00, 0.11). Its motion is along (x, y, z) = (0.08, 0.00, 1.00), with an e of 0.33 C/m² in size and a stiffness at zero field of 38.6 GPa. The static permittivity along that normal is 7.9.", "In a film that its substrate holds in the plane, the transverse coefficient e₃₁,f, which is the charge on its faces for a stretch in the plane, is up to 0.43 C/m² in size, with the film's normal along (x, y, z) = (0.88, 0.00, 0.47). With that normal, e₃₁,f is −0.43 C/m² for a stretch along (x, y, z) = (−0.47, 0.00, 0.88), against +0.20 for one across that. Of the −0.43, −0.11 comes from the electrons with the atoms held, and −0.32 from the atoms' shifts. The harvesting figure e₃₁,f²/ε is up to 2.3 GPa, with the normal along (x, y, z) = (0.88, 0.00, 0.47), where the film's relative permittivity is 9.2.", "In size, the largest longitudinal d is 6.2 pC/N, along (x, y, z) = (0.59, 0.67, 0.45). The largest voltage coefficient g of a plate with electrodes on its faces, which is d over the free crystal's permittivity, both along its normal, is 62.5 mV m/N, along (x, y, z) = (0.82, 0.32, 0.48). The largest shear coefficient of any cut is 10.9 pC/N in size, with the field along b, and the shear in a plane that contains the field. The hydrostatic coefficient, which is the polarisation that an equal pressure on all sides gives, is 3.3 pC/N in size."]}, "run_times": {"this_property": ["r²SCAN DFPT Γ-point phonons, permittivity and Born charges with their ground state (18 atoms, 48 k-points, further k-points of its own for the field's response): 5 s on one H100 GPU.", "r²SCAN single point with Berry-phase polarisation, 9 runs (18 atoms, 63 k-points): 44 to 53 s each on 4 vCPUs (AMD EPYC), summing to 7.3 min.", "Together these used 29 vCPU-minutes and 5 s of an H100."]}}